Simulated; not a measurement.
{"formula": "MgCdO2", "space_group": "R-3m", "property": "orbital make-up of the electronic states", "method": {"name": "r²SCAN, with Löwdin's projections of the states", "program": "our DFT code", "known_error": "In our tests on 61 crystals, our DFT code and VASP agreed within 0.05 eV on a centre and 1 point on a share nine times in ten, but another choice of orbitals often changes a share by 10 to 60% of itself, and typically moves a centre by 0.1 eV, or by 0.3 for an early metal's d and 0.7 for a metal's p."}, "notes": ["Our DFT code projects the states on free atoms' orbitals, made orthogonal by Löwdin's method, and our own script averages over energy, so counts and shares are approximate.", "A shell's centre is the mean energy of the middle 80% of its filled states, over all its element's atoms, and its marks are the means around their 10% and 90% points. Its count includes its share of the bonds, so a formally empty shell has one too.", "What a shell has below the lowest energy that is counted, as in the 2s bands of N, O and F, is left out, so its count can be short.", "In our tests against measurement (in arXiv:1505.05245 and arXiv:2007.11150), r²SCAN put the d states of Zn and Cd 1.6 to 3.2 eV too high.", "Energies are from the valence-band top, and states are counted down to −12 eV, or −17 for Cd 4d. A shell may have gaps between its marks, so its centre is a mean and needn't be a level. Weight in a distant band can pull a mark far out, and the centre too.", "The shares of the highest filled and the lowest empty state are means over any states that are degenerate with them. Those within 0.3 eV can differ, since a flatter band nearby can outweigh that state.", "The remaining notes are on the crystal's structure and ground state.", "The gap of an oxide of Zn, Cd, In or tetravalent Sn in r²SCAN is often half the real one."], "caution": "Some of these results are doubtful; see the notes after them.", "values": {"filled_shells": {"Cd 4d": {"electrons_per_atom": 9.9, "centre_eV": -6.65, "lower_mark_eV": -7.2, "upper_mark_eV": -5.0}, "O 2p": {"electrons_per_atom": 5.4, "centre_eV": -1.91, "lower_mark_eV": -4.6, "upper_mark_eV": -0.4}}, "shares_within_0.3_eV_of_the_valence_band_top_percent": {"O 2p": 90, "Cd 4d": 8, "the rest": 2}, "shares_within_0.3_eV_of_the_conduction_band_bottom_percent": {"O 2p": 16, "the rest": 84}, "shares_of_the_highest_filled_state_percent": {"O 2p": 90, "Cd 4d": 9, "the rest": 1}, "shares_of_the_lowest_empty_state_percent": {"O 2p": 11, "the rest": 89}}, "structure": {"cell": {"a": 3.139, "c": 15.717}, "sites": [["Mg", "3a", 0, 0, 0], ["Cd", "3b", 0, 0, 0.5], ["O", "6c", 0, 0, 0.2604]], "relaxed_in": "r²SCAN", "starting_structure": "a calculated one from the Open Quantum Materials Database"}, "ground_state": {"method": "r²SCAN", "program": "our DFT code", "energy_above_hull_meV_per_atom": 59, "magnetic_order": "none"}, "notes_on_the_results": {"notes": ["The rest of the states lies in shells that aren't named, such as most elements' outer s, or in no orbital, as between the atoms. At the conduction-band bottom it is so large that the named shells are a poor description. Most metals' empty p shells aren't projected on, so their neighbours' counts and shares take in part of that weight."]}, "run_times": {"this_property": ["Our DFT code, r²SCAN single point with density of states (4 atoms, 9×9×9 k-mesh, 21×21×21 k-mesh for the density of states): 11 s on 4 vCPUs (AMD EPYC)."]}}